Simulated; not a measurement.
{"formula": "Na2TlAg3Br6", "space_group": "C2/m", "property": "spin–orbit splittings at the band edges", "method": {"name": "r²SCAN with spin–orbit coupling", "program": "dft", "known_error": "In our tests on 11 semiconductors with no atom heavier than tellurium, r²SCAN's split-off energies were typically 5% under the measured ones (in Carrier and Wei, arXiv:cond-mat/0403409), while its gaps are usually too narrow, and its spin splittings have had only one test against measurement (Sakano et al., arXiv:1205.3005)."}, "notes": ["The bands, and so the gap, were made self-consistent with spin–orbit coupling, with no atom moved.", "The crystal has an inversion, which with time reversal keeps every level twofold, so no band's spins are split.", "Coordinates of k are in the reciprocal axes of the conventional cell.", "The remaining notes are on the crystal's structure and ground state.", "r²SCAN+rVV10 puts Cu's and Ag's filled d levels too high, so such a compound's gap is typically 1 to 2 eV too narrow, and can close."], "structure": {"cell": {"a": 18.143, "b": 4.196, "c": 8.48, "beta": 102.5}, "sites": [["Na", "4i", 0.3314, 0, 0.662], ["Tl", "2a", 0, 0, 0], ["Ag", "2c", 0, 0, 0.5], ["Ag", "4i", 0.3362, 0, 0.1696], ["Br", "4i", 0.1657, 0, 0.5855], ["Br", "4i", 0.1785, 0, 0.0879], ["Br", "4i", 0.4961, 0, 0.278]], "relaxed_in": "r²SCAN+rVV10", "starting_structure": "a calculated one from the Alexandria database"}, "values": {"r²SCAN_gap_without_the_coupling_eV": 2.52, "r²SCAN_gap_with_the_coupling_eV": 2.49, "valence_top_at": "near k = (0.96, 0.21, −0.5)", "conduction_bottom_at": "near k = (0.42, 0, −0.04)", "valence_spin_splitting_meV": 0, "valence_spin_splitting_coefficient_α_eV_Å": 0, "conduction_spin_splitting_meV": 0, "conduction_spin_splitting_coefficient_α_eV_Å": 0}, "ground_state": {"method": "r²SCAN+rVV10", "program": "dft", "energy_above_hull_meV_per_atom": 38, "magnetic_order": "none"}, "notes_on_the_results": {"notes": ["Without the coupling, neither edge is a threefold level that lies clear of the other bands, so no split-off energy is given."]}, "run_times": {"this_property": ["r²SCAN single point, 2 runs (12 atoms): 17 s (36 k-points) and 34 s (144 k-points) on 4 vCPUs (Intel Xeon).", "r²SCAN single point with band energies, 2 runs (12 atoms, 36 k-points): 12 s (bands at 52 k-points) and 14 s (bands at 86 k-points) on 16 vCPUs (Intel Xeon).", "r²SCAN single point with band energies (12 atoms, 36 k-points, bands at 49 k-points): 29 s on 4 vCPUs (Intel Xeon).", "r²SCAN+SOC single point with band energies (12 atoms, 36 k-points, with a search for the band edges over many further k-points): 25 s on 16 vCPUs (Intel Xeon).", "Together these used 19 vCPU-minutes."]}}